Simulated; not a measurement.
{"formula": "K4Ce3BiSe8", "space_group": "R-3m", "property": "magnetic ground state among collinear orders", "method": {"name": "r²SCAN+rVV10", "program": "dft", "known_error": "On compounds of Ce, Yb and the actinides in our tests, it told rightly whether a magnet has a net moment or is an antiferromagnet in 29 of 41, and gave moments to 30 of 43 that have no magnetic order. Its competing phases and elements may have used any of our builds. Put on one zero, their energies agreed within 0.13 meV per atom in nine of ten, but about one magnetic run in fifty ended in another state."}, "notes": ["The moments are spins alone, and a site's is that within a sphere whose radius is about 0.4 of its atom's shortest bond.", "r²SCAN leaves the 4f electron of trivalent Ce at the Fermi level, which can make an insulator a metal. A partly filled 4f shell has several states in r²SCAN, and a calculation can end in one that is up to 0.1 eV per atom above the lowest.", "The ground state leaves out spin–orbit coupling, which may narrow or close its gap.", "The moment on Ce is the spin alone, without the orbital moment, which opposes the spin and is usually larger."], "caution": "Some of these results are doubtful; see the notes after them.", "values": {"magnetic_order": "ferrimagnetic", "kind_of_order_is_decided_in_this_method": false, "net_moment_μB_per_formula_unit": 1.0, "magnetisation_T": 0.024, "site_moments_μB": {"Ce": [1.01, -1.02]}, "list_of_orders": [{"order": "the ground state's order (spins opposed in 2/3 of the Ce–Ce pairs at 4.34 Å and 2/3 at 7.96 Å)", "energy_meV_per_magnetic_atom": -0.2}, {"order": "spins opposed in 2/3 of the Ce–Ce pairs at 4.34 Å and 1/3 at 7.96 Å", "energy_meV_per_magnetic_atom": -0.2}, {"order": "spins opposed in 1/3 of the Ce–Ce pairs at 4.34 Å and 1/6 at 7.96 Å", "energy_meV_per_magnetic_atom": -0.1}, {"order": "spins opposed in 1/3 of the Ce–Ce pairs at 4.34 Å and 1/3 at 7.96 Å", "energy_meV_per_magnetic_atom": -0.1}, {"order": "parallel spins", "energy_meV_per_magnetic_atom": 0}]}, "structure": {"cell": {"a": 8.686, "c": 22.659}, "sites": [["K", "3a", 0, 0, 0], ["K", "9e", 0.5, 0, 0], ["Ce", "9d", 0.5, 0, 0.5], ["Bi", "3b", 0, 0, 0.5], ["Se", "6c", 0, 0, 0.2381], ["Se", "18h", 0.1677, 0.8323, 0.0952]], "relaxed_in": "r²SCAN+rVV10", "starting_structure": "a calculated one from the Alexandria database"}, "ground_state": {"method": "r²SCAN+rVV10", "program": "dft", "energy_above_hull_meV_per_atom": 1}, "notes_on_the_results": {"notes": ["By their coarse meshes of k-points, the list's energies can be several meV off.", "The magnetic order is undecided, since the lowest states are too close to rank with confidence. One of them has opposed spins and no net moment, and the values are for another. Spins are opposed in 2/3 of the Ce–Ce pairs at 4.34 Å.", "No state is clearly lower than this one, of those found from seven collinear starts. The list's distances and energies, per Ce, are from rougher runs with fewer k-points, on the structure relaxed from parallel spins. With the full k-points, and relaxed only where that promised a gain, this state lies 0.2 meV per Ce below parallel spins. Relaxing this order promised next to no gain, so its structure is the one to which the parallel start relaxed. In the rougher runs, an opposed order at −0.2 meV per Ce has a gap in r²SCAN+rVV10 that is 0.06 eV wider than parallel spins'. The list leaves out further states, from +209 up.", "Its bands and formation energy have no values with spin–orbit coupling, since the further runs for that didn't find the crystal's gap again, even without the coupling.", "The sizes of their spin moments in μB with the coupling, and in brackets without it, are: Ce 1.00 (1.01), net 0.99 (1.00) per formula unit.", "Beside the open 4f shell of trivalent Ce, the gap in r²SCAN+rVV10 usually opens at the 4f levels, and one of this size was typically a third of HSE06's in our tests."]}}